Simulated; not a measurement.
{"formula": "BaMg2Sb2", "space_group": "P-3m1", "property": "point defect", "of": {"defect": "Mg vacancy"}, "method": {"name": "HSE06 supercell at one k-point, with the atoms held where r²SCAN+rVV10 left them after a search in PBEsol, and corrected for its size", "program": "VASP 6.6.1, with our DFT code for the band gap and the permittivities, and pydefect 0.10.1 for the correction", "known_error": "This sort of defect wasn't checked systematically, but donors' levels deeper than 0.1 eV were 0.3 eV from measured ones on average, and anion vacancies' 0.5 eV; it binds localised holes less deeply than our study in r²SCAN, by up to 2 eV in the widest gaps."}, "notes": ["Charges from +4 to −2 were calculated, in a supercell of 50 atoms whose images lie 11.6 Å apart. There, at one mean-value k-point, away from Γ, VASP relaxed 26 defect structures with PBEsol, and then, with r²SCAN+rVV10, the best at each charge that the defect held. A relaxation stops, often at its first step in the second functional, once it is predicted to gain under 4 meV more in the first or 8 meV in the second, and that gain is counted. One that runs out of steps may have up to 50 meV left. The size correction (after Kumagai and Oba) uses a static permittivity of 13.7 to 15.5 by axis.", "At a charge of 0 or above, the vacancy's holes can bond the anions around it in many ways. So further starting structures brought those anions together, or moved one towards the empty site. The most promising new structures, if any, were also relaxed in r²SCAN+rVV10, and count where it finds them clearly lower. A still lower one isn't ruled out.", "The remaining notes are on the crystal's structure and ground state.", "Without spin–orbit coupling, a narrow gap in r²SCAN+rVV10 of a compound of Sb, Te, Hg or Tl can be too wide as well as too narrow.", "With spin–orbit coupling a gap in r²SCAN+rVV10 is usually too narrow, so it needn't be nearer the real one than the gap without."], "caution": "Some of these results are doubtful; see the notes after them.", "structure": {"cell": {"a": 4.773, "c": 8.145}, "sites": [["Ba", "1a", 0, 0, 0], ["Mg", "2d", "1/3", "2/3", 0.3764], ["Sb", "2d", "1/3", "2/3", 0.7316]], "relaxed_in": "r²SCAN+rVV10", "starting_structure": "a measured one from the Crystallography Open Database"}, "values": {"host_band_gap_eV": 1.36, "stable_charges": null, "transition_levels": [{"charges": "-1/-2", "above_valence_band_eV": null, "below_conduction_band_eV": null}]}, "ground_state": {"method": "r²SCAN+rVV10", "program": "our DFT code", "energy_above_hull_meV_per_atom": 0, "magnetic_order": "none"}, "notes_on_the_results": {"notes": ["VASP then ran HSE06 on three of the defect's structures and on the perfect cell, with the atoms held. Those are the states that were stable in r²SCAN or might become so, and the hybrid hasn't tested any other charge. The valence-band top is the perfect cell's highest level, moved by r²SCAN's step from its k-point to the true top, and the gap of 1.4 eV is HSE06's by our DFT code. These values leave out spin–orbit coupling, which narrows the ground state's gap by 0.21 eV.", "A carrier is widely spread in the hybrid. In so small a cell its exchange with itself and the size correction then make its level too deep, so that isn't settled. In our tests such acceptors came out 0.15 to 0.35 eV deeper than measured.", "A charge of +2 isn't counted, since its last carriers are probably the band's own, which only so small a cell holds near the defect.", "As the Fermi level rises through the gap, the defect's charge seems to go from +2 to −1, then −2. (+2/−1) isn't settled: at a charge of 0, a further hole may well be held like the one before it, but this method can't show by how much. The charge of +2 may not be stable at all, since the state at a charge of 0 may lie lower. (−1/−2) isn't settled, and came out 0.19 eV above the valence-band top and 1.18 eV below the conduction-band bottom.", "Counting from the valence-band top, the study from r²SCAN+rVV10's energies, in the same gap, has (+2/−1) unsettled at 0.03 eV; (−1/−2) at 0.29 eV. That study's energy at a charge of −1 isn't plain r²SCAN's, whose self-interaction tends to spread a carrier. The trapped hole's energy is taken from its orbital, as calculated in the same structure without that carrier. Not all of that study's levels are settled.", "At a charge of −2, its 4 nearest Sb (at first 2.89 Å away) move about 0.1 Å outwards, and its 3 nearest Mg (at first 3.41 Å away) move about 0.2 Å inwards. At a charge of −1, with one unpaired electron and 56% of the atoms' spin on one Sb, its 4 nearest Sb (at first 2.89 Å away) move about 0.1 Å outwards, and its 3 nearest Mg (at first 3.41 Å away) move about 0.15 Å inwards. At a charge of +2, one Sb atom nearby moves 2.8 Å, into the empty site, and then has 3 Sb at 3.06 Å and 3 Mg at 3.46 to 3.49 Å.", "At a charge of −1 a carrier has a wide orbital, which in so small a cell gains up to 0.08 eV too much by exchange with itself, so it may be bound that much less.", "These further numbers aren't settled. By HSE06's own states, at +2, −1 and −2, (+2/−1) lies 0.14 eV above the valence-band top. The energy of so spread a hole depends on the cell. At its one k-point, the perfect crystal's highest filled level lies 0.22 eV below the valence-band top, and the hole gains up to 0.08 eV by exchange with itself.", "At a charge of +2 it has in effect become Sb on Mg's site beside a vacancy of Sb. No barrier to that change was calculated, so a plain vacancy may persist, with other levels. Only the nearest neighbours are listed, so longer bonds may be left out.", "The remaining notes are on the crystal's structure and ground state.", "Learned potentials relaxed some other structures of this formula and put them higher, and DFT didn't calculate them, so one may still be lower."]}, "run_times": {"this_property": ["Our DFT code, r²SCAN single point, 2 runs (5 atoms): 6 s (75 k-points) and 9 s (288 k-points) on 4 vCPUs.", "Our DFT code, r²SCAN single point with band energies, 3 runs (5 atoms, 75 k-points): from 7 s (bands at 18 k-points) to 12 s (bands at 68 k-points) on 4 vCPUs (AMD EPYC), summing to 30 s.", "Our DFT code, HSE06 single point with band energies (5 atoms, 144 k-points, bands at 2 k-points): 50 s on 16 vCPUs (AMD EPYC).", "Our DFT code, r²SCAN single point with band energies (5 atoms, 144 k-points, bands at 4 k-points): 7 s on 4 vCPUs (AMD EPYC).", "Our DFT code, r²SCAN DFPT Γ-point phonons, permittivity and Born charges with their ground state (5 atoms, 144 k-points, 405-point k-mesh for the density and further k-points of its own for the field's response): 33 s on 16 vCPUs (AMD EPYC).", "pydefect, finite-size charge corrections, 31 runs: 2 to 3 s each on 4 vCPUs, summing to 72 s.", "Its runs, timed or not, include those on the perfect crystal, and the semilocal search for the defect's structures."]}}